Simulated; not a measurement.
{"formula": "Ca8Pd2Sn", "space_group": "C2/m", "property": "plasma frequency and Fermi velocity", "method": {"name": "r²SCAN", "program": "The DFT code and BoltzTraP2 26.3.1", "known_error": "In our tests on 28 metals, its plasma frequencies missed the measured ones by 13% in the median and were mostly too high, most of all in the magnets Fe and FeSn, at 1.7 and 2.6 times the measured."}, "notes": ["BoltzTraP2 interpolated the bands from 1412 irreducible k-points. The sums over the Fermi surface are at 300 K, without spin–orbit coupling. The plasma frequency is Drude's, unscreened. All electrons are taken to have one mean free path λ, which isn't calculated. Correlations that make electrons heavier are left out."], "values": {"plasma_frequency_eV": 2.4, "rms_fermi_velocity_1e5_m_per_s": 3.72, "resistivity_times_mean_free_path_1e-16_ohm_m2": 33.4, "lowest_plasma_frequency_eV": 1.94, "highest_plasma_frequency_eV": 2.73, "resistivity_times_mean_free_path_along_best_axis_1e-16_ohm_m2": 26.1, "resistivity_times_mean_free_path_along_worst_axis_1e-16_ohm_m2": 48.7}, "structure": {"cell": {"a": 9.272, "b": 13.584, "c": 5.602, "beta": 103.86}, "sites": [["Ca", "4g", 0, 0.243, 0], ["Ca", "4i", 0.3754, 0, 0.1941], ["Ca", "8j", 0.1944, 0.1321, 0.5813], ["Pd", "4h", 0, 0.3167, 0.5], ["Sn", "2a", 0, 0, 0]], "relaxed_in": "r²SCAN", "starting_structure": "a calculated one from the Alexandria database"}, "ground_state": {"method": "r²SCAN", "program": "dft", "energy_above_hull_meV_per_atom": 78, "magnetic_order": "none"}, "notes_on_the_results": {"notes": ["The plasma frequency is 2.73 eV at 16° from a, 2.46 at 16° from the normal to the ab plane and 1.94 along b, with a root mean square of 2.40. On their own k-mesh, these sums have 0.50 states per eV and atom at the Fermi level.", "The resistivity times λ is 26.1 × 10⁻¹⁶ Ω m² at 3° from [10−1], 32.4 at 24° from the normal to the ab plane and 48.7 along b, with a harmonic mean of 33.4."]}, "run_times": {"this_property": ["r²SCAN single point with band energies, 7 runs (11 atoms, 144 k-points): from 13 s (bands at 72 k-points) to 79 s (bands at 1,412 k-points) on 16 vCPUs, summing to 3.4 min.", "BoltzTraP2, band interpolation and Boltzmann transport, 4 runs (11 atoms, 7 bands): from 2 s (72 irreducible k-points) to 8 s (1,412 irreducible k-points) on 4 vCPUs (AMD EPYC), summing to 16 s.", "Together these used 56 vCPU-minutes."]}}